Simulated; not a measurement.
{"material": "AlN with Lu on 8.33% of the cation sites, as a (0001) film at 0% biaxial strain", "series": ["AlN with 4 X on cation sites, in a cell of 48 formula units, as a film at 0% strain: the element X changes", "AlN with n Lu on cation sites, in a cell of 48 formula units, as a film at 0% strain: the number n changes", "AlN with 4 Lu on cation sites, in a cell of 48 formula units, as a film: the strain changes"], "method": "Plane-wave PAW DFT in our DFT code, with static nuclei, in a neutral periodic cell of 48 formula units, Al44Lu4N48. Structures were searched with the learned potential PET-MAD, which also proposed the steps, and relaxed on r²SCAN+rVV10's forces at the k-point (¼, ¼, ¼). Values in r²SCAN, PBEsol and LDA are each relaxed again in that functional, on its own lattice, and HSE06's are single points on the r²SCAN+rVV10 structures. Energies, gaps and charges are taken on four k-points that include Γ, after a search for lower electronic states, which also tries spin in the main method, and in the others if the gap is narrow. A gap is between the last filled and the first empty level there, a defect's included. The smooth cutoff is centred at 570 eV, or 510 eV in HSE06. The film is a bulk cell with no surfaces, whose plane is held at this strain from the same composition's stress-free wurtzite phase (positive is tensile). Its height is free. The cations are in one fixed quasi-random arrangement. Coordinations are Hoppe's effective ones, with their weighted bond lengths. The dopants' and vacancies' sites aren't searched again in the reversed state, so it can differ in energy. Uniform reversal is a climbing elastic band on which the columns of atoms along c are held in step. The atoms are otherwise free. A barrier is its top over the starting state. That top wasn't tested for a second unstable direction, so a lower way may lie beside it. The polarisation is half the charge that a reversal moves along c, by Berry phases. Those phases, and the images' and the reversed state's energies, are at (¼, ¼, ¼). The steepest slope is the field along c at which the band's own path would run downhill throughout. Nothing is relaxed in a field, so it only estimates the intrinsic coercive field. Real films switch by nuclei and moving walls, at lower fields. The free path holds no atoms, and its barrier depends on the cell's size. It was searched with PET-MAD, on which its way between the saddles rests. The other methods have only the saddle that is highest in the main one.", "known_errors": ["The checks against measurements give mean differences, for r²SCAN+rVV10 unless another method is named. Our marks were set beforehand. A value's is in brackets, and changes between compositions or stresses have to be within 50% of their size, with 80% going the right way.", "The polarisation, against the remanent one of AlScN, AlBN, AlYN, AlGdN, GaScN and ZnMgO films: 7% off on 15 values (mark 10%); the changes are 37% off; 6 of 6 go the right way. This met our marks.", "The steepest slope of a uniform reversal's energy against its polarisation, in stress-free cells, against alloy films' coercive fields: 4.0 times as large on 9 values (mark 50%). This missed our marks. In clamped AlScN it's 6 times. Films switch by nuclei and moving walls.", "That slope's relative changes, against those of coercive fields: the changes are 39% off; 12 of 14 go the right way. This met our marks.", "Barriers have no measured values. Other dopants weren't checked, nor the effects of vacancies.", "VASP's r²SCAN+rVV10 differs by 1% on 6 barriers (of 228 meV per formula unit on average).", "In undoped crystals, on 24 barriers (of 409 meV per formula unit on average), the differences from the RPA are 3% for r²SCAN+rVV10, 4% for r²SCAN, 8% for PBEsol, 4% for LDA and 2% for HSE06.", "The free path is searched twice, the second time harder, and the lower sound one is kept. ", "Our DFT code warns that the Berry phases' mesh is coarse, but 2×2×4 k-points changed 7 polarisations by 0.2% at most.", "Another quasi-random arrangement of the dopants changed 12 uniform barriers by 4% on average, and 19 meV per formula unit at most."], "starting_state": {"r²SCAN+rVV10": {"a_A": 3.156, "c_A": 5.009, "c_over_a": 1.587, "mean_u": 0.3841, "least_and_most_buckling_of_a_column_A": [0.44, 0.63], "volume_per_cation_site_A3": 21.61, "by_element": {"Al": {"coordination": 4.0, "bond_A": 1.897, "bader_charge_e": 2.5}, "Lu": {"coordination": 4.0, "bond_A": 2.137, "bader_charge_e": 1.93}, "N": {"coordination": 3.9, "bond_A": 1.905, "bader_charge_e": -2.45}}, "mean_stress_in_the_plane_GPa": 0.0}, "gap_eV": {"r²SCAN+rVV10": 4.41, "HSE06": 5.18}}, "uniform_reversal": {"by the layered hexagonal structure": {"motion": "Each buckled layer flattens, and buckles the other way.", "barrier_meV_per_formula_unit": {"r²SCAN+rVV10": 402.0, "r²SCAN": 407.2, "PBEsol": 362.0, "LDA": 368.9, "HSE06": 403.1}, "polarisation_uC_per_cm2": {"r²SCAN+rVV10": 128.2, "r²SCAN": 128.0, "PBEsol": 127.1, "LDA": 129.1}, "steepest_slope_as_a_field_there_and_back_MV_per_cm": {"r²SCAN+rVV10": [35.6, 35.6], "r²SCAN": [35.6, 35.6], "PBEsol": [32.3, 32.3], "LDA": [33.9, 34.0]}, "reversed_state's_energy_meV_per_formula_unit": {"r²SCAN+rVV10": 0.3, "r²SCAN": 0.3, "PBEsol": 0.2, "LDA": 0.2}, "r²SCAN+rVV10": {"anions'_mean_travel_against_the_cations_A": 1.16, "effective_charge_of_an_anion_over_that_travel_e": -2.98, "images": {"charge_switched_uC_per_cm2": [0.0, 8.2, 20.8, 38.7, 62.9, 94.4, 128.2, 162.0, 193.4, 217.8, 235.6, 248.1, 256.3], "energy_meV_per_formula_unit": [0.0, 20.5, 78.3, 162.6, 265.4, 363.3, 402.0, 363.3, 265.7, 162.4, 78.1, 20.8, 0.3], "largest_force_left_eV_per_A": 0.03}}, "top": {"r²SCAN+rVV10": {"a_A": 3.156, "c_A": 4.475, "c_over_a": 1.418, "mean_u": 0.5, "least_and_most_buckling_of_a_column_A": [-0.01, 0.0], "volume_per_cation_site_A3": 19.31, "by_element": {"Al": {"coordination": 3.5, "bond_A": 1.829, "bader_charge_e": 2.52}, "Lu": {"coordination": 4.4, "bond_A": 2.097, "bader_charge_e": 1.89}, "N": {"coordination": 3.4, "bond_A": 1.837, "bader_charge_e": -2.47}}, "mean_stress_in_the_plane_GPa": -31.8}, "gap_eV": {"r²SCAN+rVV10": 3.29, "HSE06": 4.04}}}}, "lowest_free_path_found": {"search": "PET-MAD relaxed 10 paths, towards 1 reversed state. The one that was kept, by its r²SCAN+rVV10 top, began as the route by the layered hexagonal structure, taken by single columns. It has 21 high summits in PET-MAD, of which r²SCAN+rVV10 refined 1.", "barrier_meV_per_formula_unit": {"r²SCAN+rVV10": 78.4, "r²SCAN": 75.0, "PBEsol": 76.6, "LDA": 79.9, "HSE06": 74.3}, "r²SCAN+rVV10": {"barrier_eV_per_cell": 3.76, "barrier_over_the_lowest_uniform_one": 0.2, "columns_at_the_top": {"under a fifth of the way": 13, "on their way": 1, "over four fifths of the way": 10}}, "top": {"r²SCAN+rVV10": {"a_A": 3.156, "c_A": 5.066, "c_over_a": 1.605, "mean_u": 0.4864, "least_and_most_buckling_of_a_column_A": [-0.65, 0.65], "volume_per_cation_site_A3": 21.85, "by_element": {"Al": {"coordination": 3.9, "bond_A": 1.888, "bader_charge_e": 2.5}, "Lu": {"coordination": 4.0, "bond_A": 2.146, "bader_charge_e": 1.95}, "N": {"coordination": 3.8, "bond_A": 1.895, "bader_charge_e": -2.45}}, "mean_stress_in_the_plane_GPa": -2.0}, "gap_eV": {"r²SCAN+rVV10": 4.01, "HSE06": 4.74}}}, "changes": {"from": "AlN with Lu on 8.33% of the cation sites, stress-free", "the barrier to uniform reversal by the layered hexagonal structure, in meV per formula unit": {"r²SCAN+rVV10": 197.2, "r²SCAN": 193.2, "PBEsol": 192.0, "LDA": 200.5, "HSE06": 199.4, "methods_agree_on_the_sign": "yes"}, "the barrier on the lowest free path found, in meV per formula unit": {"r²SCAN+rVV10": 1.2, "r²SCAN": 1.0, "PBEsol": 1.3, "LDA": 1.5, "HSE06": 1.6, "methods_agree_on_the_sign": "too close to tell"}, "the polarisation that reverses by the layered hexagonal structure, in μC/cm²": {"r²SCAN+rVV10": 0.0, "r²SCAN": 0.0, "PBEsol": 0.0, "LDA": 0.0, "methods_agree_on_the_sign": "too close to tell"}}, "r²SCAN+rVV10_structure_at_the_top_by_the_layered_hexagonal_structure": {"cell_A": [[9.469, 0.0, 0.0], [0.0, 10.934, 0.0], [0.0, 0.0, 8.95]], "fractional_positions": {"Al": "0.9995 0.0021 0.9720; 0.1654 0.2510 0.9720; 0.0020 0.1676 0.2167; 0.1628 0.4173 0.2128; 0.9932 0.0025 0.4701; 0.1606 0.2508 0.4694; 0.0000 0.1679 0.7252; 0.1608 0.4160 0.7273; 0.9985 0.4998 0.9693; 0.1634 0.7502 0.9695; 0.0030 0.6654 0.2168; 0.1620 0.9147 0.2138; 0.9922 0.4997 0.4727; 0.1581 0.7504 0.4727; 0.9997 0.6646 0.7257; 0.1603 0.9163 0.7281; 0.3308 0.9992 0.9713; 0.5011 0.2447 0.9776; 0.3296 0.1683 0.2121; 0.5002 0.4103 0.2168; 0.5060 0.2451 0.4639; 0.3290 0.1633 0.7302; 0.3314 0.5016 0.9716; 0.4994 0.7523 0.9639; 0.3290 0.6710 0.2101; 0.4994 0.9221 0.2126; 0.5044 0.7526 0.4799; 0.3291 0.6744 0.7307; 0.5027 0.9188 0.7298; 0.6692 0.9994 0.9702; 0.8340 0.2485 0.9731; 0.6693 0.1646 0.2167; 0.8374 0.4105 0.2167; 0.6744 0.0001 0.4722; 0.8341 0.2487 0.4688; 0.6718 0.1603 0.7252; 0.8385 0.4137 0.7255; 0.6706 0.4985 0.9713; 0.8365 0.7521 0.9658; 0.8372 0.9216 0.2177; 0.6754 0.4983 0.4716; 0.8375 0.7526 0.4782; 0.6710 0.6708 0.7244; 0.8369 0.9180 0.7250", "Lu": "0.3312 0.9985 0.4708; 0.5026 0.4115 0.7237; 0.3301 0.5040 0.4670; 0.6675 0.6683 0.2213", "N": "0.0011 0.0044 0.2151; 0.1652 0.2518 0.2143; 0.9991 0.1656 0.4729; 0.1453 0.4105 0.4667; 0.9995 0.0033 0.7270; 0.1664 0.2508 0.7271; 0.0001 0.1679 0.9691; 0.1656 0.4173 0.9743; 0.9974 0.5009 0.2153; 0.1643 0.7491 0.2139; 0.9982 0.6626 0.4754; 0.1427 0.9096 0.4685; 0.9991 0.4992 0.7267; 0.1616 0.7524 0.7283; 0.9987 0.6653 0.9672; 0.1642 0.9166 0.9735; 0.3297 0.0015 0.2135; 0.4997 0.2440 0.2147; 0.3316 0.1862 0.4693; 0.5190 0.4082 0.4643; 0.3290 0.9962 0.7288; 0.5015 0.2253 0.7258; 0.3309 0.1663 0.9728; 0.4992 0.4145 0.9754; 0.3337 0.5016 0.2130; 0.4825 0.7615 0.2148; 0.3319 0.6911 0.4740; 0.5212 0.9121 0.4757; 0.3159 0.5099 0.7271; 0.5011 0.7508 0.7290; 0.3323 0.6687 0.9678; 0.5001 0.9196 0.9665; 0.6683 0.9988 0.2147; 0.8360 0.2462 0.2210; 0.6706 0.1634 0.4665; 0.8343 0.4129 0.4710; 0.6713 0.9970 0.7279; 0.8327 0.2487 0.7210; 0.6696 0.1655 0.9752; 0.8355 0.4131 0.9712; 0.6691 0.4816 0.2142; 0.8533 0.7609 0.2232; 0.6691 0.6652 0.4789; 0.8344 0.9172 0.4730; 0.6864 0.5084 0.7279; 0.8371 0.7532 0.7207; 0.6684 0.6682 0.9660; 0.8352 0.9170 0.9699"}}, "run_times": ["one route's r²SCAN+rVV10 relaxations and elastic bands in our DFT code, with starts and steps from PET-MAD (96 atoms): 852 s on 8 vCPUs (Intel Xeon).", "a search for paths with PET-MAD, and its r²SCAN+rVV10 saddles in our DFT code, 2 runs (96 atoms): 2,230 to 5,186 s each on 16 vCPUs (AMD EPYC, Intel Xeon).", "r²SCAN+rVV10 single points in our DFT code, with a search for lower electronic states and Bader charges (96 atoms): 188 s on 8 vCPUs (AMD EPYC).", "the phases, bands and saddle relaxed again in r²SCAN, in our DFT code, with steps from PET-MAD (96 atoms): 744 s on 8 vCPUs (AMD EPYC).", "r²SCAN single points in our DFT code, with a search for lower electronic states (96 atoms): 95 s on 8 vCPUs (Intel Xeon).", "the phases, bands and saddle relaxed again in PBEsol, in our DFT code, with steps from PET-MAD (96 atoms): 389 s on 8 vCPUs (Intel Xeon).", "PBEsol single points in our DFT code, with a search for lower electronic states (96 atoms): 74 s on 8 vCPUs (Intel Xeon).", "the phases, bands and saddle relaxed again in LDA, in our DFT code, with steps from PET-MAD (96 atoms): 495 s on 8 vCPUs (Intel Xeon).", "LDA single points in our DFT code, with a search for lower electronic states (96 atoms): 70 s on 8 vCPUs (Intel Xeon).", "HSE06 single points in our DFT code, with a search for lower electronic states (96 atoms): 25 s on one H100.", "r²SCAN+rVV10 single points in our DFT code, with a search for lower electronic states and Berry phases (96 atoms): 244 s on 8 vCPUs (Intel Xeon).", "r²SCAN single points in our DFT code, with a search for lower electronic states and Berry phases (96 atoms): 234 s on 8 vCPUs (Intel Xeon).", "PBEsol single points in our DFT code, with a search for lower electronic states and Berry phases (96 atoms): 164 s on 8 vCPUs (Intel Xeon).", "LDA single points in our DFT code, with a search for lower electronic states and Berry phases (96 atoms): 285 s on 8 vCPUs (Intel Xeon)."]}